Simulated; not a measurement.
{"material": "amorphous SiO₂/largely crystalline HfO₂ with an oxide layer of 75% Ba and 25% Lu", "family": "dipole layers between amorphous silica and largely crystalline hafnia", "design": {"dopant": "Ba", "codopant": "Lu", "share": 25}, "added_cations_1e14_per_cm2": {"Ba": 5.44, "Lu": 1.81}, "method": "Learned potentials made this structure. NEP89 quenched the two films, and PET-MAD relaxed them, and then, with every mass set to 25 u, melted the middle of the stack at 5000 K, held it at 3200 K for 4.5 ps, cooled it to 1400 K in 9 ps and then to 100 K, and relaxed it. r²SCAN at 500 eV (PAW, Γ point, dipole correction) then relaxed it for up to 12 steps, towards 0.12 eV/Å. Atoms tagged 0 stayed where the potentials put them, and those tagged 2 moved as one body. The undoped stacks' and crystalline oxides' values were calculated beforehand in the DFT code, with the same PAW files. A threshold shift is the vacuum step of a blank, which is the same stack with a layer of HfO₂, less this stack's.", "check_against_measurements": "This method missed its check: for six elements, differences between mean shifts were 0.32 V off, where 0.25 was allowed and predicting no change gives 0.44. That supports a large change's direction, and not its size. The other quantities are unchecked. No measured shift was compared for Ba. No measured shift was compared for Lu.", "limits": "There is no silicon channel, gate metal or fixed charge, and the layer was put at the interface by hand. The potentials have no explicit long-range electrostatics. PET-MAD's energies favour large dipoles more than r²SCAN's do, so it probably exaggerates differences between layers. The slab's free faces can set its gap. The melt's height is fixed by an assumed volume for each oxide, which the added thickness mostly repeats.", "note": "This is one small glass. Its step scatters from glass to glass by 0.6 to 1.2 V, depending on the layer, so only the mean of many is a prediction. A state's shares are as the DFT code divides it among the atoms, and another division would give other shares.", "zero_of_the_shifts": "The blank only adds HfO₂ to HfO₂, which should shift nothing, yet its vacuum step lies 0.26 ± 0.05 V from that of the stack with no layer, for an unknown cause. So the zero of these shifts is unsure by about that much, and those from the blank were mostly more negative than the measured ones.", "threshold_shift_of_all_cells_V": {"mean": -1.091, "standard_error": 0.083, "cells": 128, "mean_from_the_stack_with_no_layer": -0.827}, "r2SCAN": {"vacuum_step_hafnia_less_silica_eV": 0.836, "slab_gap_eV": 3.225, "highest_filled_state_shares": {"O": 0.89, "Si": 0.01, "Hf": 0.03, "Ba": 0.01, "Lu": 0.07}, "lowest_empty_state_shares": {"O": 0.67, "Si": 0.31, "Hf": 0.0, "Ba": 0.02, "Lu": 0.0}, "threshold_shift_V": -2.627, "largest_force_left_eV_per_angstrom": 0.116, "dopants": {"Ba": {"effective_coordination_number": 6.37, "oxygen_bond_angstrom": 2.74, "share_of_its_oxygens_on_Si": 0.59, "share_of_its_oxygens_on_Hf": 0.69}, "Lu": {"effective_coordination_number": 4.95, "oxygen_bond_angstrom": 2.164, "share_of_its_oxygens_on_Si": 0.1, "share_of_its_oxygens_on_Hf": 1.0}}, "Si_O_Si_bridges": 42, "oxygens_on_one_Si": 12, "O_O_bonds": 0}, "structure_from_the_learned_potentials": {"cell_angstrom": [10.5, 10.5, 30.0], "elements": "O O Si O Si O Si O O O O Si O Si O O Si O O O O O O Si O O O O Si O O O Si Si Si O O Si O O Si O Si O O Si Si O O Si O Si Si O Si Si O O O O O O O O O O O Si O O Si Si Hf O O Hf O Hf Hf O O O O O O Hf O Hf O O O O O Hf Hf O Hf Hf O O Hf Hf O O Hf Hf Hf O O Hf O Hf O O O O O O Hf Hf O O O Hf O Hf O O O O O O O O O O O O Hf O O O Hf Hf O O Ba Ba Ba O O O O Ba Lu Ba O Lu Ba O O", "tags": "11100011000100101010111111001111011110100100110001010000101110011011010122222211221222221121222212211121121121211122221212121121112111112112112111111111111111111", "positions_angstrom": [[7.966, 3.019, 10.686], [0.649, 7.369, 10.026], [9.509, 6.786, 10.176], [10.055, 2.446, 9.237], [4.059, 4.326, 6.287], [10.076, 6.903, 8.078], [3.612, 6.237, 11.755], [2.469, 8.951, 15.193], [9.13, 8.247, 6.2], [6.52, 6.773, 8.042], [8.006, 0.011, 6.132], [4.575, 9.056, 11.139], [5.602, 4.932, 6.221], [1.937, 6.441, 5.979], [9.104, 7.676, 14.191], [5.473, 0.71, 6.869], [6.38, 5.117, 12.352], [7.048, 4.171, 8.274], [8.158, 5.61, 17.175], [9.766, 10.467, 7.985], [9.022, 0.679, 10.6], [5.649, 8.244, 10.209], [2.026, 6.235, 15.28], [3.314, 1.291, 9.741], [3.652, 5.427, 10.328], [9.561, 6.825, 11.806], [3.003, 5.303, 5.441], [2.064, 6.485, 7.604], [8.958, 2.056, 11.6], [6.13, 3.623, 12.899], [4.003, 2.789, 9.967], [5.029, 6.018, 12.523], [3.913, 1.186, 6.713], [9.142, 6.343, 13.325], [7.708, 4.351, 9.815], [0.938, 9.803, 17.244], [1.668, 3.921, 9.65], [9.46, 9.825, 6.495], [6.656, 5.18, 10.745], [7.665, 1.368, 8.326], [1.809, 9.397, 6.236], [8.257, 7.779, 9.801], [6.841, 5.403, 7.218], [6.835, 9.361, 8.245], [7.672, 5.642, 13.204], [0.788, 2.702, 10.25], [6.793, 7.977, 9.1], [0.389, 10.054, 5.711], [3.007, 0.001, 6.004], [1.576, 5.196, 14.115], [3.948, 2.685, 5.995], [3.268, 4.179, 9.369], [1.074, 7.456, 8.439], [0.328, 6.162, 5.674], [9.141, 1.09, 9.001], [9.542, 6.713, 6.552], [2.442, 4.036, 19.733], [3.537, 4.511, 7.768], [3.946, 10.413, 10.321], [4.351, 3.427, 14.746], [9.082, 5.254, 9.763], [3.166, 1.264, 8.159], [1.465, 8.93, 7.799], [5.054, 9.652, 12.506], [3.417, 7.86, 11.413], [2.218, 7.992, 5.474], [10.474, 2.79, 11.645], [5.84, 2.917, 14.353], [8.254, 5.712, 6.439], [1.842, 1.437, 10.455], [6.946, 0.243, 7.375], [1.502, 10.164, 15.744], [9.821, 8.836, 24.122], [2.818, 2.338, 22.553], [8.066, 4.742, 24.548], [8.07, 0.928, 23.033], [9.816, 2.341, 22.55], [4.568, 0.928, 23.036], [3.044, 3.001, 16.291], [1.329, 3.634, 17.029], [2.818, 7.586, 22.537], [1.069, 9.98, 24.554], [8.29, 6.589, 20.7], [8.072, 9.985, 24.554], [9.82, 5.059, 22.734], [6.32, 8.837, 24.126], [6.318, 10.313, 22.744], [1.071, 6.174, 23.016], [7.827, 3.65, 20.58], [2.203, 1.144, 15.673], [4.566, 9.984, 24.559], [8.016, 1.059, 20.928], [9.824, 7.587, 22.534], [2.82, 3.592, 24.135], [6.319, 3.595, 24.13], [8.067, 2.299, 24.506], [3.397, 7.433, 16.443], [9.818, 3.593, 24.132], [9.821, 10.313, 22.738], [5.754, 1.323, 14.297], [8.232, 5.209, 19.145], [0.573, 0.015, 19.119], [4.571, 2.297, 24.51], [4.574, 1.059, 20.863], [4.32, 5.055, 19.307], [1.069, 0.927, 23.032], [4.224, 0.005, 18.524], [1.176, 6.396, 20.861], [1.069, 7.538, 24.492], [9.548, 2.473, 20.43], [1.07, 4.736, 24.55], [6.534, 1.57, 16.946], [1.286, 8.965, 20.304], [6.868, 3.288, 15.57], [6.319, 5.06, 22.728], [8.072, 7.544, 24.488], [6.314, 2.339, 22.55], [2.821, 5.057, 22.736], [2.918, 2.277, 20.476], [8.07, 6.177, 23.014], [7.816, 0.305, 16.201], [4.571, 4.741, 24.55], [4.495, 1.569, 17.042], [2.819, 8.835, 24.124], [5.081, 6.739, 15.922], [10.092, 7.624, 20.361], [1.065, 2.294, 24.507], [4.327, 6.325, 20.894], [2.512, 0.995, 18.919], [2.345, 5.806, 12.698], [6.321, 7.59, 22.536], [4.784, 3.42, 20.302], [9.823, 1.473, 18.748], [2.906, 6.675, 18.465], [9.409, 9.248, 19.378], [4.124, 9.093, 17.234], [4.573, 7.543, 24.488], [6.165, 5.639, 18.836], [6.415, 2.208, 20.207], [2.819, 10.311, 22.741], [6.98, 2.979, 18.288], [6.183, 0.54, 18.777], [4.57, 6.176, 23.015], [2.874, 7.686, 20.406], [0.258, 10.235, 14.7], [4.148, 4.352, 17.386], [1.027, 8.372, 13.078], [9.949, 2.355, 15.48], [3.428, 1.214, 13.308], [10.034, 6.632, 18.649], [4.209, 9.04, 19.936], [1.818, 3.644, 14.393], [0.961, 1.395, 20.886], [6.764, 8.892, 20.363], [1.096, 5.094, 18.499], [7.406, 9.991, 13.705], [10.424, 5.413, 13.795], [6.181, 5.107, 16.699], [9.079, 8.322, 16.773], [8.554, 1.703, 13.068], [9.989, 4.14, 19.446]]}, "structure_after_r2SCAN": {"cell_angstrom": [10.5, 10.5, 30.0], "elements": "O O Si O Si O Si O O O O Si O Si O O Si O O O O O O Si O O O O Si O O O Si Si Si O O Si O O Si O Si O O Si Si O O Si O Si Si O Si Si O O O O O O O O O O O Si O O Si Si Hf O O Hf O Hf Hf O O O O O O Hf O Hf O O O O O Hf Hf O Hf Hf O O Hf Hf O O Hf Hf Hf O O Hf O Hf O O O O O O Hf Hf O O O Hf O Hf O O O O O O O O O O O O Hf O O O Hf Hf O O Ba Ba Ba O O O O Ba Lu Ba O Lu Ba O O", "tags": "11100011000100101010111111001111011110100100110001010000101110011011010122222211221222221121222212211121121121211122221212121121112111112112112111111111111111111", "positions_angstrom": [[7.943, 3.088, 10.646], [0.638, 7.387, 10.011], [9.496, 6.803, 10.122], [10.055, 2.446, 9.237], [4.059, 4.326, 6.287], [10.076, 6.903, 8.078], [3.454, 6.39, 11.67], [2.23, 9.401, 14.882], [9.13, 8.247, 6.2], [6.52, 6.773, 8.042], [8.006, 0.011, 6.132], [4.607, 9.104, 11.11], [5.602, 4.932, 6.221], [1.937, 6.441, 5.979], [8.914, 7.856, 14.014], [5.473, 0.71, 6.869], [6.233, 5.248, 12.212], [7.048, 4.171, 8.274], [7.891, 5.959, 16.853], [9.766, 10.467, 7.985], [9.004, 0.736, 10.618], [5.619, 8.238, 10.162], [1.674, 6.711, 15.035], [3.337, 1.352, 9.752], [3.528, 5.546, 10.258], [9.466, 6.875, 11.73], [3.003, 5.303, 5.441], [2.064, 6.485, 7.604], [8.949, 2.17, 11.574], [5.994, 3.719, 12.636], [3.993, 2.865, 9.938], [4.876, 6.125, 12.409], [3.913, 1.186, 6.713], [8.942, 6.482, 13.236], [7.688, 4.413, 9.793], [0.752, 9.975, 17.064], [1.639, 3.94, 9.598], [9.46, 9.825, 6.495], [6.619, 5.317, 10.628], [7.665, 1.368, 8.326], [1.809, 9.397, 6.236], [8.276, 7.827, 9.732], [6.841, 5.403, 7.218], [6.835, 9.361, 8.245], [7.475, 5.789, 13.11], [0.796, 2.72, 10.234], [6.793, 7.977, 9.1], [0.389, 10.054, 5.711], [3.007, 0.001, 6.004], [1.332, 5.521, 13.987], [3.948, 2.685, 5.995], [3.233, 4.232, 9.364], [1.074, 7.456, 8.439], [0.328, 6.162, 5.674], [9.141, 1.09, 9.001], [9.542, 6.713, 6.552], [2.167, 4.454, 19.471], [3.537, 4.511, 7.768], [4.018, 10.504, 10.339], [4.099, 3.434, 14.375], [9.074, 5.28, 9.699], [3.166, 1.264, 8.159], [1.465, 8.93, 7.799], [5.181, 9.605, 12.475], [3.349, 8.015, 11.316], [2.218, 7.992, 5.474], [10.473, 2.867, 11.609], [5.645, 3.097, 14.103], [8.254, 5.712, 6.439], [1.848, 1.46, 10.43], [6.946, 0.243, 7.375], [1.113, 10.447, 15.543], [9.528, 9.244, 23.791], [2.525, 2.746, 22.222], [7.774, 5.15, 24.218], [7.777, 1.336, 22.703], [9.523, 2.748, 22.22], [4.276, 1.336, 22.706], [2.744, 3.312, 16.008], [1.083, 4.005, 16.839], [2.525, 7.994, 22.206], [0.776, 10.388, 24.223], [7.988, 6.985, 20.399], [7.78, 10.392, 24.224], [9.527, 5.467, 22.403], [6.027, 9.245, 23.795], [6.025, 10.721, 22.414], [0.778, 6.582, 22.686], [7.535, 4.037, 20.23], [1.694, 1.467, 15.487], [4.273, 10.392, 24.229], [7.731, 1.454, 20.582], [9.532, 7.994, 22.203], [2.527, 4.0, 23.804], [6.026, 4.003, 23.799], [7.774, 2.706, 24.175], [3.125, 7.827, 16.185], [9.525, 4.0, 23.802], [9.528, 10.721, 22.407], [5.785, 1.499, 14.255], [7.955, 5.607, 18.849], [0.311, 0.383, 18.86], [4.278, 2.704, 24.179], [4.276, 1.444, 20.526], [4.036, 5.442, 18.978], [0.777, 1.335, 22.702], [3.917, 0.379, 18.205], [0.881, 6.774, 20.516], [0.776, 7.946, 24.162], [9.256, 2.84, 20.09], [0.777, 5.144, 24.219], [6.264, 1.858, 16.631], [0.991, 9.358, 20.064], [6.609, 3.635, 15.295], [6.026, 5.468, 22.398], [7.779, 7.952, 24.157], [6.022, 2.747, 22.219], [2.528, 5.464, 22.405], [2.638, 2.678, 20.156], [7.777, 6.585, 22.684], [7.668, 0.627, 16.106], [4.278, 5.149, 24.22], [4.188, 1.822, 16.637], [2.526, 9.243, 23.794], [4.742, 7.04, 15.62], [9.797, 8.03, 20.084], [0.772, 2.701, 24.176], [4.041, 6.715, 20.554], [2.224, 1.407, 18.585], [2.127, 6.049, 12.551], [6.028, 7.997, 22.205], [4.495, 3.795, 19.939], [9.589, 1.843, 18.393], [2.628, 7.06, 18.14], [9.124, 9.64, 19.094], [3.947, 9.471, 16.877], [4.28, 7.951, 24.157], [5.891, 5.998, 18.514], [6.121, 2.591, 19.874], [2.526, 10.719, 22.41], [6.681, 3.307, 17.944], [5.855, 0.905, 18.466], [4.277, 6.583, 22.684], [2.576, 8.068, 20.104], [-0.186, 10.322, 14.595], [3.883, 4.664, 17.05], [0.747, 8.64, 12.872], [9.635, 2.769, 15.562], [3.514, 0.836, 13.596], [9.715, 7.014, 18.379], [3.894, 9.41, 19.583], [1.675, 4.021, 14.315], [0.664, 1.769, 20.555], [6.458, 9.281, 20.034], [0.814, 5.51, 18.262], [7.514, 10.208, 13.66], [10.172, 5.528, 13.734], [5.918, 5.43, 16.396], [8.83, 8.619, 16.575], [8.509, 1.927, 13.044], [9.681, 4.488, 19.077]]}, "run_times": ["melt and quench of 2 cells with the learned potential PET-MAD, 64 runs (161 atoms): 1,954 to 5,116 s each on 4 vCPUs (AMD EPYC, Intel Xeon).", "r²SCAN relaxation, 128 runs (161 atoms): 110 to 1,022 s each on 16 vCPUs (AMD EPYC, Intel Xeon).", "HSE06 single point, 4 runs (161 atoms): 421 to 685 s each on 16 vCPUs (AMD EPYC, Intel Xeon)."]}